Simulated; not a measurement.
{"formula": "K5MnH8", "space_group": "Cmmm", "property": "effective masses", "method": {"name": "r²SCAN without spin–orbit coupling or phonons, as the bare bands' conductivity masses, averaged over each edge's carriers at 300 K", "program": "The DFT code and BoltzTraP2 26.3.1", "known_error": "We have no test on magnets or on bands as narrow as its holes', whose masses depend strongly on the functional, and whose real carriers often hop as small polarons."}, "notes": ["A carrier's mass is the harmonic mean over directions.", "The distance to the next band is the least at one k-point, among the states within 0.1 eV of the edge.", "The moments are held in their order, which a real crystal may have lost at 300 K. Another order, even of nearly the same energy, can halve or double a heavy mass.", "Values are capped at 50 mₑ. A heavier mass is only rough, and the interpolation's noise can make it far too light.", "The remaining notes are on the crystal's structure and ground state.", "r²SCAN can choose the wrong magnetic order, or give one to a crystal that really has none."], "caution": "Some of these results are doubtful; see the notes after them.", "values": {"electron_mass_mₑ": 2.8, "electron_masses_by_direction_mₑ": {"along a": 1.9, "along b": 2.1, "along c": 14}, "electron_density_of_states_mass_mₑ": 3.0, "effective_density_of_conduction_states_at_300_K_per_cm3": 1.3e+20, "distance_to_the_next_conduction_band_of_its_spin_eV": 0.15, "hole_mass_mₑ": "over 50", "hole_masses_by_direction_mₑ": {"along c": "over 50", "along b": "over 50", "along a": "over 50"}, "hole_density_of_states_mass_mₑ": 17, "effective_density_of_valence_states_at_300_K_per_cm3": 1.8e+21, "distance_to_the_next_valence_band_of_its_spin_eV": 1.32}, "structure": {"cell": {"a": 7.661, "b": 10.056, "c": 7.449}, "sites": [["K", "2a", 0, 0, 0], ["K", "8m", 0.25, 0.25, 0.2648], ["Mn", "2d", 0, 0, 0.5], ["H", "4i", 0, 0.2635, 0], ["H", "4j", 0, 0.1671, 0.5], ["H", "8o", 0.1523, 0, 0.3387]], "relaxed_in": "r²SCAN", "starting_structure": "a calculated one, made by putting other elements into a structure from the Materials Project or the Crystallography Open Database and relaxing it with the learned potential PET-OMat"}, "ground_state": {"method": "r²SCAN", "program": "dft", "energy_above_hull_meV_per_atom": 57, "magnetic_order": "antiferromagnetic", "kind_of_order_is_decided_in_this_method": false}, "notes_on_the_results": {"notes": ["Holes: 71 mₑ along c, 160 along b and 270 along a, with a harmonic mean of 120. Their density-of-states mass, with all bands and valleys, is 17.4 mₑ. At the edge's own wavevector, the next band of its spin lies 1.34 eV lower. Among the states within 0.1 eV of the edge, that vertical distance falls to about 1.32 eV.", "The gap of these bands, 0.90 eV, is well under HSE06's, 2.54, but HSE06 can overstate the gaps of such compounds, so either may be the nearer.", "The magnetic cell is twice as large as the crystal's primitive cell. That folds the bands, so the next band can be the same one, brought from another wavevector.", "The remaining notes are on the crystal's structure and ground state.", "The magnetic order is undecided, since the lowest states are too close to rank with confidence.", "The gap depends on the order: in r²SCAN and on the same k-points, another state, with a net moment of 2.0 μB per formula unit, has a gap that is 0.20 eV narrower.", "Without a U, the gap in r²SCAN of a compound with moments on an open d shell can be several times too narrow."]}, "run_times": {"this_property": ["r²SCAN single point with band energies, 5 runs (28 atoms, 72 k-points, spin-polarised): from 17 s (bands at 24 k-points) to 2.1 min (bands at 320 k-points) on 16 vCPUs (Intel Xeon), summing to 4.4 min.", "BoltzTraP2, band interpolation and Boltzmann transport (28 atoms, 8 bands, 135 irreducible k-points): 4 s on 4 vCPUs (AMD EPYC).", "Together these used 71 vCPU-minutes."]}}